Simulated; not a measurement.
{"formula": "Sr3TiV2O9", "space_group": "C2", "property": "a calculation that gave no result", "of": {"calculation": "the phonons' Boltzmann equation", "settings": {"functional": "r2SCAN+U", "temperature": 300, "grain": 100}}, "method": {"name": "the phonons' Boltzmann equation, for the crystal as relaxed in r²SCAN+U (U = 1.4 eV on Ti and 1 eV on V)", "program": "dft"}, "notes": ["The remaining notes are on the crystal's structure and ground state.", "r²SCAN+U can choose the wrong magnetic order, or give one to a crystal that really has none.", "A U can give moments to a compound with one d electron that really has none, as it does the metal SrVO₃, and VO₂, whose ions really pair.", "With a U, an order of the d orbitals can distort a crystal far more than it really does."], "structure": {"cell": {"a": 9.55, "b": 5.457, "c": 6.714, "beta": 90.93}, "sites": [["Sr", "2a", 0, 0, 0], ["Sr", "4c", 0.1663, 0.5008, 0.3333], ["Ti", "2b", 0, 0.9963, 0.5], ["V", "4c", 0.1662, 0.5019, 0.8354], ["O", "2a", 0, 0.4944, 0], ["O", "4c", 0.0849, 0.7584, 0.6698], ["O", "4c", 0.088, 0.2653, 0.6681], ["O", "4c", 0.1639, 0.0075, 0.3325], ["O", "4c", 0.2491, 0.7303, 0.0007]], "relaxed_in": "r²SCAN+U (U = 1.4 eV on Ti and 1 eV on V)", "starting_structure": "a calculated one from the Alexandria database"}, "ground_state": {"method": "r²SCAN+U", "program": "dft", "energy_above_hull_meV_per_atom": 1, "magnetic_order": "antiferromagnetic"}, "notes_on_the_results": {"notes": ["The conductivity isn't settled, since in 1 of the first 2 pairs of displaced supercells the electrons settled with other magnetic moments than the crystal's at rest.", "The remaining notes are on the crystal's structure and ground state.", "The crystal's relaxation began in space group P-3m1 with 15 atoms in the primitive cell, and didn't keep that symmetry."]}, "run_times": {"this_calculation": ["Drawing of randomly displaced supercells: 3 s on 4 vCPUs (AMD EPYC).", "r²SCAN+U single point, 4 runs (spin-polarised): from 55 s (90 atoms, 2×2×2 k-mesh) to 4.3 min (150 atoms, 6 k-points) on 16 vCPUs (AMD EPYC), summing to 10 min.", "Together these used 2.7 vCPU-hours."]}}